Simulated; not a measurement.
{"formula": "LiMn2P3O10", "space_group": "P2_1/m", "property": "relaxed structure and formation energy", "method": {"name": "r²SCAN+U (U = 1.7 eV on Mn)", "program": "dft", "known_error": "On oxides and halides with a U in our tests, it missed measured formation enthalpies by 0.03 eV per atom and volumes by 1% on average. Its competing phases and elements may have used any of our builds. Put on one zero, their energies agreed within 0.13 meV per atom in nine of ten, but about one magnetic run in fifty ended in another state."}, "notes": ["A learned potential took the relaxation's first steps, and DFT finished it. No distortion of lower symmetry was looked for, except any that an order of spins or orbitals brings, so the crystal may be unstable against one.", "The hull is built from a list of measured and predicted phases of these elements, in the same method. Most of those were relaxed by a learned potential and then loosely by DFT, which in a few left the potential's cell as it was.", "The energies of the metals with a U, and of O₂, F₂ and Cl₂, each have a shift that is fitted to measured formation enthalpies.", "A label such as P1 counts that element's sites, in the structure's order.", "The formation energy is relative to bcc Li, Mn's fitted energy, black P (measured enthalpies usually start from red P or else from white P, which lies higher) and O₂'s fitted energy.", "Our list of phases has no other structure of this formula, so none was compared.", "The relaxed crystal is itself among the listed phases, one from the Materials Project.", "In our tests on oxides of divalent Mn or Ni, the gap in r²SCAN with a U was mostly too narrow, by up to 1.8 eV.", "r²SCAN+U can choose the wrong magnetic order, or give one to a crystal that really has none."], "values": {"formation_energy_eV_per_atom": -2.491, "energy_above_hull_meV_per_atom": 0, "band_gap_eV": 4.6, "gap_is_direct": true, "least_direct_gap_eV": 4.6, "density_g_per_cm3": 3.35, "volume_Å3_per_atom": 11.46, "magnetic_order": "antiferromagnetic", "kind_of_order_is_decided_in_this_method": true, "net_moment_μB_per_formula_unit": 0.0, "dimensions_of_bonding": 3, "is_polar": false, "nearest_neighbours_Å": {"P–O": 1.5, "Li–O": 1.99, "Mn–O": 2.13}, "neighbours": {"Li": "4 O (2 at 1.99 and 2 at 2.11 Å) [LiO₄ square, angles 86 to 94°]", "Mn": "6 O at 2.13 to 2.25 Å [MnO₆ octahedron, angles 80 to 112°]", "P1, P2 and P3": "4 O at 1.50 to 1.64 Å", "O1, O4 and O6": "1 P at 1.52 Å and 2 Mn at 2.13 to 2.25 Å", "O2 and O3": "2 P at 1.57 to 1.64 Å (124 to 146° apart)", "O5 and O7": "1 P at 1.50 to 1.52 Å, 1 Li at 1.99 to 2.11 Å and 1 Mn at 2.13 to 2.17 Å"}, "shortest_distances_of_other_pairs_Å": {"Li–Mn": 3.07, "Mn–Mn": 3.23}, "lowest_mixture_of_other_formulas": [{"formula": "Mn2P2O7", "space_group": "C2/m", "share_of_atoms": 0.458, "formation_energy_eV_per_atom": -2.459}, {"formula": "LiMnP3O9", "space_group": "P2_12_12_1", "share_of_atoms": 0.292, "formation_energy_eV_per_atom": -2.479, "structure_is_from": "the Materials Project"}, {"formula": "Li2MnP2O7", "space_group": "P2_1/c", "share_of_atoms": 0.25, "formation_energy_eV_per_atom": -2.549, "structure_is_from": "the Materials Project"}], "energy_above_that_mixture_meV_per_atom": -4}, "structure": {"cell": {"a": 4.645, "b": 8.702, "c": 9.149, "beta": 97.39}, "sites": [["Li", "2a", 0, 0, 0], ["Mn", "4f", 0.0346, 0.0642, 0.3318], ["P", "2e", 0.3315, 0.25, 0.8247], ["P", "2e", 0.4579, 0.25, 0.1378], ["P", "2e", 0.598, 0.25, 0.5365], ["O", "2e", 0.3002, 0.25, 0.4466], ["O", "2e", 0.5562, 0.25, 0.9721], ["O", "2e", 0.554, 0.25, 0.709], ["O", "2e", 0.7493, 0.25, 0.2345], ["O", "4f", 0.1595, 0.1038, 0.8186], ["O", "4f", 0.231, 0.6039, 0.4829], ["O", "4f", 0.2825, 0.1044, 0.1495]], "relaxed_in": "r²SCAN+U (U = 1.7 eV on Mn)", "before_relaxation": {"source": "a calculated one from the Materials Project", "space_group": "P2_1/m", "cell": {"a": 4.702, "b": 8.784, "c": 9.212, "beta": 97.42}, "sites": [["Li", "2a", 0, 0, 0], ["Mn", "4f", 0.0353, 0.0645, 0.3321], ["P", "2e", 0.3296, 0.25, 0.824], ["P", "2e", 0.456, 0.25, 0.1392], ["P", "2e", 0.5999, 0.25, 0.5373], ["O", "2e", 0.303, 0.25, 0.4469], ["O", "2e", 0.5521, 0.25, 0.9726], ["O", "2e", 0.5548, 0.25, 0.71], ["O", "2e", 0.7486, 0.25, 0.2345], ["O", "4f", 0.159, 0.1035, 0.8172], ["O", "4f", 0.2286, 0.604, 0.4815], ["O", "4f", 0.2813, 0.1046, 0.1514]]}}, "notes_on_the_results": {"notes": ["Through its 4 O, Li shares edges with 2 Mn, and corners with 4 P. Through its 6 O, Mn shares edges with 1 Li and 2 Mn, and corners with 6 P. Through its 4 O, P1 shares corners with 2 Li, 2 Mn and 2 P (P–O–P 124 to 146°). Through its 4 O, P2 shares corners with 2 Li, 4 Mn and 1 P (P–O–P 124°). Through its 4 O, P3 shares corners with 6 Mn and 1 P (P–O–P 146°).", "Occupations of the d shells' natural orbitals, out of 1 for each spin, with U = 1.7 eV on Mn: Mn, majority 1.00 × 3, 0.99 × 2 and minority 0.08, 0.07, 0.03, 0.02 × 2.", "The band gap is direct, at Γ. The valence bands are as high at the zone-boundary point k = (0.5, 0, −0.5), to within 0.01 eV. Here k is in the reciprocal axes of the conventional cell."]}, "run_times": {"relaxation_and_ground_state": ["The learned potential PET-OMat, first guess at the structure, which DFT may not use (32 atoms): 13 s on 4 vCPUs (AMD EPYC).", "r²SCAN+U single point, 22 runs (spin-polarised): from 10 s (64 atoms, 16 k-points, light settings) to 95 s (32 atoms, 108 k-points) on 16 vCPUs (Intel Xeon), summing to 9.2 min.", "r²SCAN+U relaxation (32 atoms, 36 k-points, spin-polarised, 8 steps): 41 s on 16 vCPUs (Intel Xeon).", "r²SCAN+U single point with band energies, 2 runs (32 atoms, 108 k-points, spin-polarised): 72 s (bands at 101 k-points) and 86 s (bands at 51 k-points) on 16 vCPUs (Intel Xeon).", "Together these used 3.3 vCPU-hours."]}}